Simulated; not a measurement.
{"formula": "In(SeO3)F", "space_group": "P2_1/m", "property": "electronic permittivity and Born charges", "method": {"name": "HSE06 perturbation theory, with the ions held, on the structure from r²SCAN", "program": "dft", "known_error": "In our tests of HSE06 on 19 crystals without moments, the electronic permittivity was typically 2% from the measured one, and at worst 35% too low."}, "notes": ["The indices and the reflectance, at normal incidence, hold well below the gap and above the vibrations, and the polarisability is by Clausius and Mossotti's relation. A single permittivity is a mean over directions, and the single index and the reflectance follow from the mean electronic permittivity. The principal indices are listed lowest first, and the birefringence is their spread.", "Tensors have x along a and y in the plane of a and b, and a Born tensor is that of the atom at its site's listed position, with a row for each direction of the field. An element's sites are numbered in the structure's order.", "The structure's stability wasn't tested in HSE06.", "The remaining notes are on the crystal's structure and ground state.", "The gap in r²SCAN is typically 20 to 30% too narrow, by our tests."], "values": {"electronic_permittivity": 2.96, "refractive_index": 1.72, "principal_refractive_indices": [1.587, 1.75, 1.814], "birefringence": 0.226, "reflectance_below_the_gap": 0.07, "electronic_polarisability_Å3_per_formula_unit": 8.5, "electronic_permittivity_tensor": [[2.53, 0, -0.1], [0, 3.06, 0], [-0.1, 0, 3.28]], "born_charges_e": [{"site": "In", "mean": 3.73, "tensor": [[3.16, 0, -0.21], [0, 3.85, 0], [0.07, 0, 4.18]]}, {"site": "Se", "mean": 2.58, "tensor": [[1.86, 0, -0.29], [0, 2.64, 0], [-0.77, 0, 3.23]]}, {"site": "O1", "mean": -1.57, "tensor": [[-1.43, 0, 0.39], [0, -0.92, 0], [1.3, 0, -2.38]]}, {"site": "O2", "mean": -1.71, "tensor": [[-0.74, 0.01, 0.05], [-0.37, -2.38, -0.95], [-0.3, -0.41, -2.01]]}, {"site": "F", "mean": -1.31, "tensor": [[-2.1, 0, 0.02], [0, -0.82, 0], [0, 0, -1.01]]}]}, "structure": {"cell": {"a": 4.235, "b": 6.757, "c": 6.336, "beta": 95.54}, "sites": [["In", "2e", 0.0451, 0.25, 0.1266], ["Se", "2e", 0.8296, 0.25, 0.637], ["O", "2e", 0.1155, 0.25, 0.4714], ["O", "4f", 0.0421, 0.5722, 0.1787], ["F", "2e", 0.5433, 0.25, 0.1364]], "relaxed_in": "r²SCAN", "starting_structure": "a calculated one, made by putting other elements into a structure from the Materials Project or the Crystallography Open Database and relaxing it with the learned potential PET-OMat"}, "ground_state": {"method": "r²SCAN", "program": "dft", "energy_above_hull_meV_per_atom": 10, "magnetic_order": "none"}, "notes_on_the_results": {"notes": ["The remaining notes are on the crystal's structure and ground state.", "The crystal lies 10 meV per atom above another structure of this formula, one from OQMD in space group P-1."]}, "run_times": {"this_property": ["HSE06 single point (12 atoms, 16 k-points): 5 s on 16 vCPUs (AMD EPYC).", "HSE06 DFPT permittivity and Born charges with their ground state (12 atoms, 16 k-points, further k-points of its own for the field's response): 24 s on 16 vCPUs (AMD EPYC).", "Together these used 7.7 vCPU-minutes."]}}